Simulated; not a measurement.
{"formula": "C4H10K2O12P4Zn2", "space_group": "P-1", "property": "refractive index and optical absorption", "method": {"name": "r²SCAN+rVV10 by independent particles, moved to HSE06's gap, without excitons, local fields, phonons or spin–orbit coupling", "program": "dft", "known_error": "In our tests on 54 crystals with direct gaps over 1.2 eV, it missed the refractive index measured below the gap by 3% on average, while Abbe numbers were about a quarter too high, and absorption near the edge was often only half the measured."}, "notes": ["The onsets share the error of HSE06's gap. In our tests on 19 crystals other than halides to which it gave over 6 eV, HSE06 missed the measured gap, mostly an edge of absorption, by 0.65 eV on average, and was usually too narrow.", "The remaining notes are on the crystal's structure and ground state.", "The gap in r²SCAN+rVV10 is typically 20 to 30% too narrow, by our tests."], "values": {"refractive_index_at_long_wavelengths": 1.61, "electronic_permittivity": 2.58, "refractive_index_at_589_nm": 1.62, "refractive_index_at_589_nm_by_polarisation": {"at 17° from b": 1.61, "at 38° from a": 1.61, "at 45° from c": 1.64}, "birefringence_at_long_wavelengths": 0.028, "birefringence_at_589_nm": 0.029, "abbe_number": 70, "onset_of_direct_absorption_at_1_per_μm_eV": 7.11, "onset_above_band_gap_eV": 0.4, "onset_of_direct_absorption_at_10_per_μm_eV": 7.71, "direct_absorption_at_589_nm_per_μm": 0, "efficiency_of_an_ideal_solar_cell_0.5_μm_thick_by_direct_absorption_percent": 0.0}, "structure": {"cell": {"a": 8.146, "b": 9.09, "c": 10.141, "alpha": 88.69, "beta": 81.85, "gamma": 88.61}, "sites": [["K", "2i", 0.2406, 0.4303, 0.4112], ["K", "2i", 0.2438, 0.0605, 0.9143], ["Zn", "2i", 0.2376, 0.7915, 0.1642], ["Zn", "2i", 0.257, 0.7, 0.665], ["H", "2i", 0.0736, 0.3674, 0.0715], ["H", "2i", 0.0924, 0.1205, 0.5628], ["H", "2i", 0.123, 0.881, 0.4379], ["H", "2i", 0.1375, 0.6049, 0.9394], ["H", "2i", 0.2696, 0.2874, 0.6972], ["H", "2i", 0.2933, 0.1712, 0.1978], ["H", "2i", 0.3276, 0.4764, 0.0807], ["H", "2i", 0.352, 0.0411, 0.4255], ["H", "2i", 0.4006, 0.393, 0.9271], ["H", "2i", 0.4389, 0.9558, 0.6455], ["C", "2i", 0.0127, 0.9521, 0.438], ["C", "2i", 0.0219, 0.5474, 0.9368], ["C", "2i", 0.4393, 0.4372, 0.0171], ["C", "2i", 0.4738, 0.9902, 0.4315], ["P", "2i", 0.0304, 0.0614, 0.2858], ["P", "2i", 0.0432, 0.4408, 0.7875], ["P", "2i", 0.4717, 0.8009, 0.3836], ["P", "2i", 0.4747, 0.7129, 0.8943], ["O", "2i", 0.0868, 0.9596, 0.1673], ["O", "2i", 0.1046, 0.5394, 0.666], ["O", "2i", 0.1295, 0.6133, 0.2297], ["O", "2i", 0.1447, 0.8792, 0.7275], ["O", "2i", 0.155, 0.1824, 0.2939], ["O", "2i", 0.166, 0.3143, 0.8051], ["O", "2i", 0.3167, 0.7735, 0.9742], ["O", "2i", 0.3422, 0.7151, 0.4755], ["O", "2i", 0.3526, 0.2635, 0.6039], ["O", "2i", 0.3961, 0.1612, 0.12], ["O", "2i", 0.4435, 0.8012, 0.238], ["O", "2i", 0.4484, 0.6589, 0.7573]], "relaxed_in": "r²SCAN+rVV10", "starting_structure": "a measured one from the Crystallography Open Database"}, "ground_state": {"method": "r²SCAN+rVV10", "program": "dft", "energy_above_hull_meV_per_atom": 26, "magnetic_order": "none"}, "notes_on_the_results": {"notes": ["Every transition is moved up by 1.19 eV, which makes the least direct gap 6.72 eV, as in HSE06. That is also its band gap.", "The transition across r²SCAN+rVV10's least direct gap, at Γ, is forbidden or nearly so: its Kane energy 2|p|²/m is under 0.01 eV. The first transition at that point whose mean Kane energy is 1 eV or more lies 0.72 eV higher.", "Direct absorption that is under 1 per μm, but can still matter in a thick piece, begins at the least direct gap of 6.72 eV.", "Some polarisation reaches 1 per μm at 7.06 eV, and at 7.23 eV all of them do, a spread of 0.17 eV. The first polarisation lies at 53° from b and the last at 25° from a, 73° apart.", "Up to 14 eV, the mean ε₂, smoothed by 0.1 eV, has peaks of 0.95 at 8.3 eV and 3.3 at 12.8 eV."]}, "run_times": {"this_property": ["HSE06 single point with band energies (68 atoms, 8 k-points, bands at 4 k-points): 31 s on 32 vCPUs (AMD EPYC).", "r²SCAN+rVV10 single point with independent-particle optics (68 atoms, 24 k-points, 12-point k-mesh for the optics, 344 bands, k·p interpolation between the k-points): 70 s on 16 vCPUs (AMD EPYC).", "r²SCAN+rVV10 single point with independent-particle optics (68 atoms, 24 k-points, 1 k-point for the optics, 123 empty bands): 62 s on 16 vCPUs (AMD EPYC).", "Together these used 52 vCPU-minutes."]}}